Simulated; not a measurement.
{"material": "Pnma Co₂Si(100) on Ccce AuSn₄(001)", "family": "joints between two conductors", "design": {"substrate": "AuSn4", "film": "Co2Si", "fit": 1}, "method": "One abrupt interface between two stoichiometric slabs in vacuum, at 0 K, with the film strained to the substrate. Indices are on the axes of each space group's standard setting. Each crystal was relaxed beforehand in r²SCAN+rVV10 in VASP. The learned potential PET-MAD ranked its faces and endings, and with D3 chose the arrangement, and but for magnetic metals and some other magnets set the film's thinning and inner displacements and each slab's far face, which DFT holds as they are. r²SCAN+rVV10 in our DFT code (PAW, 480 eV, dipole correction) relaxed up to 6 Å on each side of the interface, and the same atoms of each slab alone, for up to three pairs of endings. The values are those of the pair with the highest work of separation less the cost of its two cuts, which is the potential's less what the bare slabs gain in DFT.", "check_against_measurements": {"summary": "The works were compared with published values for 30 pairs. The 6 pairs of solid elements, whose values rest on estimated surface energies, were 0.27 J/m² off (root mean square), but the 24 of a metal on a carbide, nitride or boride, mostly measured as liquid drops and then raised by 28% (the median by which the solid metals' calculated surface energies exceed their liquids' measured surface tensions), were 1.3 J/m² too high on average, and their differences hardly beat predicting none (1.15 against 1.26 J/m²). The work functions of 41 faces, nearly all of elements, were 0.31 eV off, and 0.11 eV too low on average. Works between other compounds, and the distance, are unchecked. About a fifth of the library was added after this comparison: most of its magnets, ordered alloys and semimetals, every crystal of over 24 atoms, and those with Pr, Nd or a noble gas.", "properties": {"work of separation": {"bar": "missed, with an error in a change of 1.18 J/m², against a bar of 0.45 and 1.44 for predicting no change", "least_change_taken_as_resolved": "1.45 J/m²"}, "contact potential": {"bar": "missed, with an error in a change of 0.41 eV, against a bar of 0.30 and 0.82 for predicting no change", "least_change_taken_as_resolved": "0.45 eV"}}}, "warnings": ["Co₂Si is taken to have no magnetic order, and so has no spin here, whether or not r²SCAN would give it a moment.", "Nothing tests how far the two crystals would react in time, or whether this interface could be grown. Other faces, endings or oxygen contents can give very different values."], "caution": "Some of these results are doubtful; see the notes after them.", "substrate": {"formula": "AuSn4", "space_group": "Ccce", "lattice_lengths_A": [6.533, 11.803, 6.516], "face": "(001)", "cells_in_the_ending": 1, "outer_planes_before_relaxing": "Sn₂, Au at 1.1 Å, Sn₂ at 2.2 Å", "on_the_relaxed_bare_face": "each element's outermost atom lies at a depth of 0.0 Å for Sn and 1.3 Å for Au", "bare_work_function_eV": 4.36}, "film": {"formula": "Co2Si", "space_group": "Pnma", "lattice_lengths_A": [4.798, 3.659, 6.982], "face": "(100)", "cells_in_the_ending": 1, "outer_planes_before_relaxing": "Co, Co at 0.4 Å, CoSi at 1.1 Å, CoSi at 1.7 Å", "on_the_relaxed_bare_face": "each element's outermost atom lies at a depth of 0.0 Å for Co and 0.7 Å for Si", "note": "The lattice lengths are the unstrained crystal's, and the bare levels the strained film's.", "bare_work_function_eV": 4.09}, "fit": "3 cells of Co₂Si(100) on 2 of AuSn₄(001), with [001] along [1-10], in 77.1 Å² and 130 atoms; the film is strained by +4.6% and −3.8% in the plane and +0.0% along its normal", "values": {"work_of_separation_J_per_m2": 2.86, "shortest_distance_across_A": 2.46, "contact_potential_eV": -0.27}, "standard_errors": {"work_of_separation_J_per_m2": 0.08, "contact_potential_eV": 0.19, "shortest_distance_across_A": 0.01}, "definitions": {"work_of_separation_J_per_m2": "The energy to part the interface into two relaxed slabs, with the film still strained.", "shortest_distance_across_A": "The shortest distance between an atom of the substrate and one of the film.", "contact_potential_eV": "The film's work function less the substrate's, on the bare faces that join.", "standard_errors": "Rough allowances for tied endings, a field in a slab, charge in r²SCAN's bands or a semimetal's gap on the k-mesh. They aren't statistical, and leave out the method's own error."}, "search": ["the learned potential PET-MAD, with D3's dispersion, relaxed 30 placings of 3 pairs of endings, and has a work of separation of 2.78 J/m² for this one", "AuSn₄ ends, before relaxing and in one cell of its face, in Sn₂, Au at 1.1 Å, Sn₂ at 2.2 Å", "Co₂Si ends, before relaxing and in one cell of its face, in Co, Co at 0.4 Å, CoSi at 1.1 Å, CoSi at 1.7 Å"], "other_endings": ["in the same DFT with Co₂Si ending in Co, CoSi at 0.7 Å, CoSi at 1.3 Å, Co at 2.0 Å, which ranks 0.11 J/m² behind: contact potential +0.11 eV and work of separation 2.69 J/m², with a bare work function of 4.47 eV for Co₂Si and Co–Sn nearest across (its joined cell's furthest atom, of Sn, moved 2.78 Å; less sure, for a rearranged joined cell)", "another pair of endings ties with the first, in this ranking or in the potential's alone, so its values could have come first"], "bonding": "shortest distance across 2.46 Å (Co–Sn, the film's atom first); contacts within 1.17 times their covalent radii and 0.7 Å of both atoms' shortest: Co–Sn 23.3 per nm² at 2.46–2.96 Å, Co–Au 10.4 per nm² at 2.61–2.98 Å, Si–Sn 1.3 per nm² at 2.92 Å", "structure": {"cell_A": [[-3.266, 5.901, 0.0], [-9.799, -5.901, 0.0], [0.0, 0.0, 38.4]], "symbols": "Sn Sn Au Sn Sn Sn Sn Au Sn Sn Sn Sn Au Sn Sn Sn Sn Au Sn Sn Sn Sn Au Sn Sn Sn Sn Au Sn Sn Sn Sn Au Sn Sn Sn Sn Au Sn Sn Co Si Si Co Co Co Co Si Si Co Co Co Co Si Si Co Co Co Co Si Si Co Co Co Co Si Si Co Co Co Co Si Si Co Co Co Co Si Si Co Co Co Co Si Si Co Co Co Co Si Si Co Co Co Co Si Si Co Co Co Co Si Si Co Co Co Co Si Si Co Co Co Co Si Si Co Co Co Co Si Si Co Co Co Co Si Si Co Co Co", "substrate_atoms": 40, "positions_from_the_learned_potential_A": [[-1.25, 1.39, 7.3], [-11.8, -1.39, 7.31], [-3.26, 0.01, 8.52], [-5.51, 1.56, 9.22], [-7.55, -1.55, 9.21], [-2.09, 1.58, 10.48], [-10.97, -1.57, 10.47], [-6.53, 0.0, 11.5], [-4.33, 1.55, 12.57], [-8.73, -1.55, 12.57], [-1.07, 1.55, 13.66], [-12.0, -1.55, 13.66], [-3.22, 0.02, 14.66], [-5.38, 1.17, 15.93], [-8.01, -1.71, 15.6], [-2.11, 0.9, 17.18], [-11.78, -1.58, 16.87], [-6.7, 0.96, 18.69], [-3.51, 2.76, 18.98], [-9.7, -1.33, 18.9], [-7.78, 1.39, 7.3], [-5.27, -1.39, 7.31], [-9.79, 0.01, 8.52], [-8.78, -4.35, 9.22], [-4.28, 4.35, 9.21], [-8.62, 1.58, 10.48], [-4.44, -1.57, 10.47], [-9.8, -5.9, 11.5], [-7.6, -4.36, 12.57], [-5.46, 4.36, 12.57], [-7.6, 1.55, 13.66], [-5.46, -1.55, 13.66], [-9.91, 0.1, 14.77], [-8.87, -4.47, 15.89], [-4.8, 4.0, 15.77], [-8.4, 1.66, 16.61], [-5.88, -1.4, 17.53], [-9.53, -5.31, 18.51], [-6.99, -3.99, 18.76], [-3.16, -1.6, 18.67], [-3.38, 2.6, 31.1], [-4.43, 4.57, 30.96], [-4.45, 0.61, 30.61], [-3.34, -1.38, 30.31], [-5.52, 2.51, 29.85], [-2.37, 0.78, 29.64], [-4.52, 4.67, 28.73], [-3.43, 2.67, 28.79], [-3.44, -1.24, 28.12], [-4.52, 0.74, 28.19], [-5.63, 2.78, 27.43], [-2.21, 0.47, 27.15], [-3.32, 2.52, 26.49], [-4.4, 4.5, 26.33], [-4.4, 0.56, 25.88], [-3.32, -1.4, 25.75], [-5.45, 2.41, 25.05], [-2.39, 0.87, 24.76], [-4.52, 4.69, 24.07], [-3.45, 2.72, 23.93], [-3.45, -1.19, 23.52], [-4.52, 0.78, 23.29], [-5.68, 2.86, 22.68], [-2.19, 0.5, 22.38], [-3.34, 2.55, 21.65], [-4.41, 4.53, 21.39], [-4.42, 0.67, 20.95], [-3.39, -1.28, 21.19], [-5.55, 2.57, 20.34], [-2.26, 0.63, 19.94], [-6.65, 0.64, 31.1], [-7.7, 2.61, 30.96], [-7.71, -1.36, 30.61], [-6.6, -3.34, 30.31], [-8.78, 0.54, 29.85], [-5.63, -1.19, 29.64], [-7.78, 2.71, 28.73], [-6.69, 0.7, 28.79], [-6.7, -3.21, 28.12], [-7.79, -1.23, 28.19], [-8.89, 0.81, 27.43], [-5.48, -1.49, 27.15], [-6.58, 0.56, 26.49], [-7.66, 2.54, 26.33], [-7.66, -1.4, 25.88], [-6.59, -3.37, 25.75], [-8.72, 0.45, 25.06], [-5.65, -1.09, 24.77], [-7.78, 2.73, 24.08], [-6.7, 0.76, 23.92], [-6.71, -3.18, 23.51], [-7.8, -1.21, 23.36], [-8.9, 0.87, 22.67], [-5.49, -1.49, 22.42], [-6.58, 0.6, 21.65], [-7.68, 2.57, 21.38], [-7.66, -1.34, 21.06], [-6.61, -3.29, 21.16], [-8.72, 0.55, 20.31], [-5.58, -1.17, 20.04], [-9.92, -1.33, 31.1], [-10.96, 0.64, 30.96], [-10.98, -3.32, 30.61], [-9.87, -5.31, 30.31], [-12.05, -1.42, 29.85], [-8.9, -3.15, 29.64], [-11.05, 0.74, 28.73], [-9.96, -1.27, 28.79], [-9.97, -5.18, 28.12], [-11.06, -3.2, 28.19], [-12.16, -1.15, 27.43], [-8.75, -3.46, 27.15], [-9.85, -1.41, 26.49], [-10.93, 0.57, 26.33], [-10.93, -3.37, 25.88], [-9.86, -5.34, 25.75], [-11.99, -1.52, 25.05], [-8.92, -3.07, 24.79], [-11.05, 0.75, 24.08], [-9.98, -1.22, 23.93], [-9.99, -5.15, 23.5], [-11.06, -3.17, 23.32], [-12.19, -1.09, 22.65], [-8.73, -3.47, 22.46], [-9.85, -1.4, 21.66], [-10.91, 0.58, 21.47], [-11.0, -3.3, 21.01], [-9.88, -5.26, 21.13], [-12.03, -1.35, 20.27], [-8.88, -3.27, 20.17]], "relaxed_positions_A": [[-1.25, 1.39, 7.3], [-11.8, -1.39, 7.31], [-3.26, 0.01, 8.52], [-5.51, 1.56, 9.22], [-7.55, -1.55, 9.21], [-2.09, 1.58, 10.48], [-10.97, -1.57, 10.47], [-6.53, 0.0, 11.5], [-4.33, 1.55, 12.57], [-8.73, -1.55, 12.57], [-1.07, 1.55, 13.66], [-12.0, -1.55, 13.66], [-3.27, 0.05, 14.66], [-5.38, 1.31, 15.96], [-7.95, -1.72, 15.62], [-2.04, 0.82, 17.25], [-11.79, -1.56, 16.99], [-6.66, 0.75, 18.82], [-3.5, 2.69, 19.0], [-9.71, -1.33, 18.97], [-7.78, 1.39, 7.3], [-5.27, -1.39, 7.31], [-9.79, 0.01, 8.52], [-8.78, -4.35, 9.22], [-4.28, 4.35, 9.21], [-8.62, 1.58, 10.48], [-4.44, -1.57, 10.47], [-9.8, -5.9, 11.5], [-7.6, -4.36, 12.57], [-5.46, 4.36, 12.57], [-7.6, 1.55, 13.66], [-5.46, -1.55, 13.66], [-9.94, 0.1, 14.76], [-8.88, -4.45, 15.92], [-4.66, 4.09, 15.63], [-8.33, 1.4, 16.7], [-5.63, -1.42, 17.39], [-9.45, -5.3, 18.59], [-6.87, -3.71, 18.84], [-3.11, -1.6, 18.78], [-3.4, 2.57, 31.17], [-4.45, 4.54, 31.03], [-4.47, 0.57, 30.68], [-3.36, -1.41, 30.39], [-5.54, 2.47, 29.93], [-2.39, 0.74, 29.71], [-4.54, 4.64, 28.8], [-3.45, 2.63, 28.87], [-3.46, -1.28, 28.19], [-4.54, 0.7, 28.26], [-5.65, 2.74, 27.5], [-2.23, 0.44, 27.22], [-3.34, 2.49, 26.56], [-4.42, 4.47, 26.4], [-4.42, 0.52, 25.95], [-3.34, -1.44, 25.82], [-5.46, 2.37, 25.11], [-2.42, 0.85, 24.8], [-4.53, 4.67, 24.14], [-3.48, 2.7, 23.94], [-3.47, -1.22, 23.6], [-4.53, 0.74, 23.28], [-5.69, 2.82, 22.73], [-2.19, 0.49, 22.44], [-3.35, 2.51, 21.67], [-4.43, 4.5, 21.41], [-4.46, 0.62, 20.91], [-3.4, -1.29, 21.29], [-5.56, 2.54, 20.38], [-2.27, 0.6, 20.01], [-6.67, 0.6, 31.17], [-7.72, 2.57, 31.03], [-7.73, -1.39, 30.68], [-6.62, -3.38, 30.39], [-8.8, 0.51, 29.93], [-5.65, -1.22, 29.71], [-7.8, 2.67, 28.8], [-6.71, 0.66, 28.87], [-6.72, -3.25, 28.19], [-7.81, -1.27, 28.26], [-8.91, 0.78, 27.5], [-5.5, -1.53, 27.22], [-6.6, 0.52, 26.56], [-7.68, 2.5, 26.4], [-7.68, -1.44, 25.95], [-6.61, -3.41, 25.82], [-8.73, 0.41, 25.12], [-5.67, -1.11, 24.82], [-7.8, 2.7, 24.15], [-6.72, 0.74, 23.94], [-6.72, -3.21, 23.6], [-7.81, -1.24, 23.39], [-8.92, 0.83, 22.73], [-5.51, -1.51, 22.47], [-6.6, 0.57, 21.69], [-7.7, 2.56, 21.36], [-7.69, -1.35, 21.08], [-6.64, -3.32, 21.29], [-8.76, 0.56, 20.36], [-5.58, -1.36, 20.08], [-9.94, -1.37, 31.17], [-10.98, 0.6, 31.03], [-11.0, -3.36, 30.68], [-9.89, -5.35, 30.39], [-12.07, -1.46, 29.93], [-8.92, -3.19, 29.71], [-11.07, 0.7, 28.8], [-9.98, -1.31, 28.87], [-9.99, -5.21, 28.19], [-11.07, -3.23, 28.26], [-12.18, -1.19, 27.5], [-8.77, -3.5, 27.22], [-9.87, -1.45, 26.56], [-10.95, 0.53, 26.4], [-10.95, -3.41, 25.95], [-9.88, -5.38, 25.82], [-12.0, -1.56, 25.11], [-8.95, -3.09, 24.84], [-11.07, 0.72, 24.14], [-10.0, -1.24, 23.96], [-9.99, -5.18, 23.57], [-11.08, -3.2, 23.37], [-12.2, -1.13, 22.7], [-8.77, -3.48, 22.51], [-9.87, -1.43, 21.69], [-10.93, 0.56, 21.46], [-11.01, -3.33, 21.04], [-9.89, -5.29, 21.21], [-12.05, -1.38, 20.32], [-8.87, -3.3, 20.22]], "largest_force_eV_per_A": 0.038}, "notes_on_the_results": {"warnings": ["The joined cell has rearranged, moving an atom of Sn in AuSn₄ by 1.4 Å, and another search could end elsewhere.", "In the joined cell, through much of the slab of AuSn₄, some distances between neighbours have changed by about 0.4 Å beyond any strain, so it may no longer have the structure that is named.", "Co₂Si relaxed to a volume 6% under that of the measured structure from which it started."]}, "run_times": ["structure search with the learned potential PET-MAD and D3 (130 atoms): 266 s on 16 vCPUs (Intel Xeon).", "r²SCAN+rVV10 relaxation of a slab in our DFT code, 5 runs (40 to 130 atoms): 48 to 488 s each on 16 vCPUs (AMD EPYC).", "r²SCAN+rVV10 single point of a slab in our DFT code, 5 runs (40 to 130 atoms): 82 to 984 s each on 16 vCPUs (AMD EPYC, Intel Xeon)."]}